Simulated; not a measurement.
{"formula": "InHfSbO6", "space_group": "P-31c", "property": "orbital make-up of the electronic states", "method": {"name": "r²SCAN, with Löwdin's projections of the states", "program": "our DFT code", "known_error": "In our tests on 61 crystals, our DFT code and VASP agreed within 0.05 eV on a centre and 1 point on a share nine times in ten, but another choice of orbitals often changes a share by 10 to 60% of itself, and typically moves a centre by 0.1 eV, or by 0.3 for an early metal's d and 0.7 for a metal's p."}, "notes": ["Our DFT code projects the states on free atoms' orbitals, made orthogonal by Löwdin's method, and our own script averages over energy, so counts and shares are approximate.", "A shell's centre is the mean energy of the middle 80% of its filled states, over all its element's atoms, and its marks are the means around their 10% and 90% points. Its count includes its share of the bonds, so a formally empty shell has one too.", "What a shell has below the lowest energy that is counted, as in the 2s bands of N, O and F, is left out, so its count can be short.", "Energies are from the valence-band top, and states are counted down to −12 eV, or −17 for In 5s and Sb 5s. A shell may have gaps between its marks, so its centre is a mean and needn't be a level. Weight in a distant band can pull a mark far out, and the centre too.", "The shares of the highest filled and the lowest empty state are means over any states that are degenerate with them. Those within 0.3 eV can differ, since a flatter band nearby can outweigh that state.", "The rest of the states lies in shells that aren't named, such as most elements' outer s, or in no orbital, as between the atoms. Most metals' empty p shells aren't projected on, so their neighbours' counts and shares take in part of that weight.", "These states are calculated without spin–orbit coupling, which would split Hf 5d, In 5p and Sb 5p.", "The remaining notes are on the crystal's structure and ground state.", "The gap in r²SCAN is typically 20 to 30% too narrow, by our tests."], "values": {"filled_shells": {"In 5s": {"electrons_per_atom": 0.5, "centre_eV": -4.96, "lower_mark_eV": -7.1, "upper_mark_eV": -2.8}, "In 5p": {"electrons_per_atom": 0.7, "centre_eV": -3.3, "lower_mark_eV": -5.4, "upper_mark_eV": -1.7}, "Hf 5d": {"electrons_per_atom": 1.6, "centre_eV": -3.01, "lower_mark_eV": -5.5, "upper_mark_eV": -1.1}, "Sb 5s": {"electrons_per_atom": 0.7, "centre_eV": -7.59, "lower_mark_eV": -8.3, "upper_mark_eV": -5.9}, "Sb 5p": {"electrons_per_atom": 1.0, "centre_eV": -4.32, "lower_mark_eV": -5.4, "upper_mark_eV": -2.7}, "O 2p": {"electrons_per_atom": 5.0, "centre_eV": -2.09, "lower_mark_eV": -4.9, "upper_mark_eV": -0.4}}, "shares_within_0.3_eV_of_the_valence_band_top_percent": {"O 2p": 97, "Hf 5d": 1, "the rest": 2}, "shares_within_0.3_eV_of_the_conduction_band_bottom_percent": {"In 5s": 27, "Sb 5s": 18, "O 2p": 18, "Hf 5d": 2, "In 5p": 1, "the rest": 34}, "shares_of_the_highest_filled_state_percent": {"O 2p": 97, "Hf 5d": 1, "the rest": 1}, "shares_of_the_lowest_empty_state_percent": {"In 5s": 28, "Sb 5s": 18, "O 2p": 14, "Hf 5d": 2, "the rest": 37}}, "structure": {"cell": {"a": 5.314, "c": 9.111}, "sites": [["In", "2b", 0, 0, 0], ["Hf", "2c", "1/3", "2/3", 0.25], ["Sb", "2d", "2/3", "1/3", 0.25], ["O", "12i", 0.0134, 0.3552, 0.6325]], "relaxed_in": "r²SCAN", "starting_structure": "a calculated one from the Alexandria database"}, "ground_state": {"method": "r²SCAN", "program": "our DFT code", "energy_above_hull_meV_per_atom": 107, "magnetic_order": "none"}, "run_times": {"this_property": ["Our DFT code, r²SCAN single point with density of states (18 atoms, 108 k-points, 864-point k-mesh for the density of states): 19 s on 16 vCPUs (AMD EPYC)."]}}